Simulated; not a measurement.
{"material": "amorphous Si oxynitride with 19% N", "nominal_atomic_percent": {"N": 12.28, "O": 52.34, "Si": 35.38}, "how_its_cells_were_made": "The learned potential PET-MAD-S 1.6 cooled 6 melts of about 98 atoms (starting temperature 3900 to 4500 K) at 86 to 99 K/ps, with its pressure corrected to DFT's, to 45% of their starting temperature, and then to 300 K in a few ps. VASP, in r²SCAN+rVV10 without spin, then relaxed each glass's atoms and volume at 0 K. Springs kept the hot anions from pairing. So fast a quench leaves more disorder than a real glass has, and the composition may really crystallise or unmix.", "cell": "Number 3 of 6. One cell's values scatter about the glass's.", "atoms_in_the_cell": {"N": 12, "O": 52, "Si": 35}, "structure": {"method": "A learned potential's quench, last relaxed in r²SCAN+rVV10 by our DFT code.", "cubic_cell_side_angstrom": 10.903, "positions_angstrom": {"N": [[5.68, 2.02, 3.19], [8.62, 1.87, 4.24], [4.36, 6.03, 0.94], [9.33, 1.87, 10.33], [10.18, 4.09, 3.47], [10.17, 6.9, 8.23], [8.18, 2.78, 1.89], [0.93, 0.6, 10.53], [7.48, 4.33, 4.17], [9.16, 6.63, 3.03], [8.75, 5.83, 5.74], [8.39, 8.32, 10.81]], "O": [[3.82, 8.33, 2.56], [6.62, 6.43, 10.26], [5.9, 2.48, 5.75], [1.99, 0.02, 5.77], [8.23, 8.27, 7.07], [7.83, 3.55, 9.65], [8.28, 9.26, 2.47], [10.14, 6.41, 0.09], [1.55, 7.37, 6.65], [4.66, 4.54, 9.57], [6.63, 4.5, 7.02], [4.18, 1.85, 9.99], [10.74, 1.92, 1.86], [6.0, 6.29, 5.22], [3.4, 6.58, 4.43], [8.59, 2.03, 7.35], [5.56, 10.52, 9.41], [3.68, 8.95, 5.24], [4.65, 0.25, 5.01], [2.97, 1.34, 2.71], [10.33, 0.63, 6.05], [2.95, 8.23, 0.12], [6.68, 1.56, 10.84], [1.52, 8.26, 4.05], [2.01, 3.92, 3.17], [7.87, 10.74, 5.93], [1.18, 4.97, 7.41], [2.06, 9.48, 8.97], [6.01, 9.27, 6.96], [6.13, 4.35, 0.92], [2.22, 3.4, 9.18], [10.27, 7.92, 5.57], [10.67, 8.92, 9.9], [5.49, 8.48, 0.46], [0.76, 5.82, 4.7], [1.98, 6.83, 9.12], [4.0, 3.21, 1.44], [4.31, 8.25, 8.69], [4.72, 0.45, 1.05], [0.77, 5.96, 2.11], [9.55, 10.77, 0.96], [4.23, 4.66, 6.0], [4.84, 4.76, 3.41], [7.34, 8.42, 4.63], [10.56, 8.41, 1.62], [6.86, 7.21, 2.06], [3.88, 10.54, 7.43], [4.42, 2.83, 7.75], [0.93, 1.91, 4.39], [3.46, 2.52, 4.86], [1.28, 2.3, 6.98], [10.43, 3.47, 8.56]], "Si": [[6.89, 7.65, 0.45], [2.87, 8.14, 9.42], [8.8, 1.19, 5.88], [7.93, 2.56, 0.16], [3.82, 3.18, 9.2], [0.76, 4.91, 3.36], [3.51, 10.41, 5.87], [5.0, 9.64, 8.16], [4.61, 5.61, 4.77], [7.36, 9.21, 6.07], [1.05, 3.49, 8.05], [7.88, 7.86, 3.18], [5.51, 5.35, 10.67], [9.74, 7.54, 9.87], [8.99, 5.21, 4.04], [2.3, 2.43, 3.72], [9.33, 7.16, 6.69], [0.91, 1.21, 5.86], [9.63, 2.55, 2.88], [0.89, 10.06, 9.87], [10.46, 1.1, 0.43], [0.97, 6.49, 7.9], [9.23, 9.26, 1.17], [4.91, 1.79, 4.69], [3.14, 8.1, 4.0], [4.16, 7.74, 1.09], [5.31, 0.81, 10.48], [5.28, 3.65, 6.72], [9.04, 2.69, 8.84], [0.82, 7.36, 5.19], [7.18, 5.21, 5.64], [10.35, 6.8, 1.71], [4.4, 1.72, 2.01], [7.27, 2.74, 3.39], [4.75, 4.61, 1.84]]}}, "density": {"method": "The volume that VASP's r²SCAN+rVV10 gave after the learned potential's quench.", "known_error": "It was 4% from the measured density (root mean square) in 45 oxide glasses and dense films.", "g_per_cm3": 2.54}, "thermal_conductivity": {"method": "Calculated by the harmonic theory of Allen and Feldman, in r²SCAN+rVV10 without spin, by our plane-wave PAW DFT code. That relaxed the cell's atoms again at its volume, to 0.003 eV/Å, and found its force constants by perturbation theory, at 500 eV and Γ. They were interpolated to 4×4×4 wavevectors, with the long-ranged forces of the Born charges. A mode's diffusivity sums its couplings to the others by the heat flux, and we gave that sum's delta function a Gaussian's standard deviation of 1.6 meV, which is four spacings of the lower half of the modes. The modes have Bose–Einstein statistics, and the structure is frozen at every temperature. Anharmonicity, the long free paths of sound waves, any electrons' heat and a film's interfaces are left out.", "known_error": "It usually reads low, and it failed its check on films. For about 55 bulk oxide glasses at room temperature, it gave a median 0.8 of the measured value, and 0.65 to 1.1 for eight in ten. About a quarter of those were measured as diffusivities, which we multiplied by our own heat capacities. For 19 oxide and nitride films the median was 0.8 too, but that range was 0.5 to 1.6, and it predicted the changes between one laboratory's films no better than assuming none. In–Zn and In–Ga–Zn oxides read 0.45 to 0.75, and no oxide of Hf or Zr could be checked. Other temperatures are nearly unchecked, and the cold values can be much lower still, as Si₃N₄'s was at 100 K.", "at_300_k_w_per_m_k": 0.958, "along_x_y_and_z_at_300_k_w_per_m_k": [0.918, 0.866, 1.09], "by_temperature_w_per_m_k": {"100 K": 0.425, "150 K": 0.624, "200 K": 0.769, "250 K": 0.876, "300 K": 0.958, "400 K": 1.07, "500 K": 1.14, "600 K": 1.19}}, "dielectric_response": {"method": "Perturbation theory in r²SCAN+rVV10 by our DFT code, on a shifted 2×2×2 mesh, with the ions' part from the harmonic modes at Γ. One soft mode can dominate that part in a cell.", "known_error": "These weren't themselves checked against measurements. In 356 oxide cells both constants were a median 2% above those of a method in VASP, whose static constant erred by about 25% against measured oxides. That one was 1.6 to 1.8 times too high for five of nine films with much La or Zr, and only 0.4 to 0.6 of the four highest measured constants, those of Nb₂O₅, SrTa₂O₆, LaLuO₃ and a bismuth borate.", "electronic_dielectric_constant": 2.58, "static_dielectric_constant": 4.76, "mean_born_charges_e": {"N": -2.0, "O": -1.68, "Si": 3.18}}, "run_times": ["r²SCAN+rVV10 relaxation, perturbation theory with a field and Allen–Feldman sums in our DFT code (99 atoms): 394 s on 16 vCPUs (AMD EPYC)."]}